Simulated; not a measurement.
{"fragment": "H", "formula": "H", "covered_by": "H*, 12 in the cell, or 12.3 a nm²", "face": "CsCl-type RuSi(110)", "about": "Part of a network of reactions for the thermal atomic layer deposition of RuSi on itself. The slab was cut from the crystal at rev-vdW-DF2's lattice (a = 2.931 Å), and is 6.3 Å thick, with its lowest 50% of atoms held and Ru and Si outermost. In rev-vdW-DF2 it had the lowest surface energy of 8 endings of 5 low-index faces that aren't polar, each in its smallest cell, at chemical potentials midway between those of the film's equilibria with its two neighbouring solids. In rev-vdW-DF2's tests of this slab with Cl, CO and an adatom, a finer k-mesh than the energies' moved an energy of adsorption by up to 0.03 eV (1.5%), a wider cell (where the site was the same) by 0.02 eV (1.1%), and more held layers by 0.04 eV (2.2%), where the percentages are of those energies' mean size. The film is taken to be this form of the crystal, though it may grow in another, or be amorphous.", "method": "Plane-wave PAW DFT in our DFT code. rev-vdW-DF2 made the structures and vibrations, from starts that learned potentials proposed, and r²SCAN+rVV10, optB88-vdW and RPBE are single points on those structures. optB88-vdW is close kin to rev-vdW-DF2, so their agreement shows little. RPBE has no dispersion, so it binds large fragments too weakly, to the slab and to each other. A star marks what is adsorbed. Energies are electronic, with no zero-point energy unless they say so. PET-MAD ran with D3 dispersion. The slab is Ru32Si32, with its lowest 32 atoms held, in a cell of 0.97 nm² by 20 Å, with a dipole correction. Its k-mesh is 2×2 shifted for structures and 3×3 for energies, which are extrapolated from a Gaussian smearing of 0.2 eV. Each energy had a search for lower electronic states. rev-vdW-DF2's also tested for a magnet, and the other methods have spin only where it found one. In a bond or a structure the slab's atoms are marked (s) and the layer's (l), and z is from the slab's highest atom under the layer alone. Atoms count as bonded within 1.22 times the sum of their covalent radii plus 0.1 Å, and hollows of different stacking aren't told apart. Wavenumbers are with the slab held still, so by the reduced mass the stretch of a bond to one of its atoms is too low, by up to about half where that atom is much the lighter. The layer is held still too, so the stretch of a heavy atom's bond to one of its light atoms can be several times too low. The layer's copies are spectators, and whatever the equation names is added to them. Every structure has that same count, which stay whole on the slab but are arranged anew, and its energy is taken against the layer alone, as its own search arranged it, which needn't be the lowest way. What is added can squeeze the spectators into the rest of a small cell, which can cost more than on a wide face at this coverage. Only a metal atom that is added, bare or in a complex, may bond to spectators, and not if one of its ligands is their like. Any other bond to one counts as another species, and so as another step. Whether such a layer would form, or last at a process's temperature, isn't tested here.", "the_layer_alone_in_rev-vdW-DF2": {"copies_by_their_bonds": {"H to 1 Ru": 12}}, "known_errors": ["Against 9 binding energies of H, O and small molecules on Ru, Rh and Ir, derived from measurements, the mean absolute error was 0.33 eV (29% of the mean size) in rev-vdW-DF2, 0.49 (43%) in r²SCAN+rVV10, 0.33 (29%) in optB88-vdW and 0.29 (25%) in RPBE. In rev-vdW-DF2, all of them were too strong. RPBE's error is mostly that of NH₃ and two alkanes, which it binds too weakly or not at all. In rev-vdW-DF2, 7 differences between them of over 0.2 eV (0.61 on average) were 25% off, and 100% had the right sign. So rev-vdW-DF2 missed our pass mark (0.2 eV and 25%, with differences under 50% off and 85% right in sign). Trends between faces are barely tested. No measured case had a halogen, a precursor or a large ligand, or was on Mo or a compound.", "That check is of clean faces. Among spectators only two values were checked, water's binding among O on Ru and CO's barrier to burning among O on Rh (with 0.44 of a layer, against the measured 0.5), and the mean absolute error was 0.18 eV (20% of the mean size) in rev-vdW-DF2, 0.33 (37%) in r²SCAN+rVV10, 0.18 (21%) in optB88-vdW and 0.27 (30%) in RPBE. These are too few for a pass.", "A lower arrangement may exist. A fragment that is no step's reactant has seldom had such a start.", "Of 161 random states and tops on covered faces, a search twice as long from another seed found one lower by over 0.1 eV for 29 (18%), by 1.12 eV at most, and only a higher one for 25. It found one for 1 of the 2 that had none.", "In 14 random cases with no spin in the narrower cells, VASP's r²SCAN+rVV10 gave the saddles' heights over their two ends within 0.008 eV of this program's on average (1.0% of their mean size), and 0.04 eV at worst."], "search": "The learned potential PET-MAD relaxed 72 starts, and then 32 changes to the lowest. Some were set aside, as it bonded to a spectator (8 starts). Another learned potential relaxed the lowest again. DFT relaxed 5 of the proposed structures.", "reaction": "0.5 H2(g) → H*", "its_energy_eV": {"covered": {"rev-vdW-DF2": -0.04, "r²SCAN+rVV10": -0.15, "optB88-vdW": 0.05, "RPBE": 0.07, "range": "0.22 eV, of values near zero (0.20 eV without RPBE)", "signs": "differ"}, "clean": {"rev-vdW-DF2": -0.22, "r²SCAN+rVV10": -0.28, "optB88-vdW": -0.19, "RPBE": -0.09}}, "rise_from_the_clean_face_eV": {"rev-vdW-DF2": 0.19, "r²SCAN+rVV10": 0.13, "optB88-vdW": 0.24, "RPBE": 0.16, "range": "0.11 eV, 61% of their mean size (0.11 eV without RPBE)", "signs": "agree"}, "in_rev-vdW-DF2": {"bonded": "H to 1 Ru", "bonded_on_the_clean_face": "H to 1 Ru", "bonds_to_the_slab_Å": {"H1–Ru(s)": [1.64]}, "bader_charge_e": -0.16, "work_function_eV": {"the_layer_alone": 5.13, "with_it": 5.03}, "wavenumbers_cm-1": "282 624 1867", "to_the_nearest_spectators_Å": ["H1–H(l) 3.01", "H1–H(l) 3.03", "H1–H(l) 3.03"], "structure_Å": "H1 0.00 0.00 1.54; Ru(s) 0.16 -0.11 -0.09; H(l) -2.45 1.73 1.35; H(l) 1.11 2.81 1.35; H(l) -2.28 -1.98 1.35"}, "run_times": ["a search for a fragment's layers with the learned potential PET-MAD (87 atoms): 1,477 s on 16 vCPUs (AMD EPYC).", "anneals by molecular dynamics, and relaxations with a learned potential, and not DFT (76 atoms): 94 s on one shared H100.", "relaxations with a learned potential, and not DFT, 2 runs (76 to 77 atoms): 1 s each on one shared H100.", "rev-vdW-DF2 relaxation of a slab in our DFT code, 9 runs (76 to 77 atoms): 27 to 183 s each on 16 vCPUs (AMD EPYC, Intel Xeon).", "rev-vdW-DF2 single point on a slab in our DFT code, with a search for lower electronic states, 4 runs (76 to 77 atoms): 29 to 210 s each on 16 vCPUs (AMD EPYC, Intel Xeon).", "a search for a fragment's poses with the learned potential PET-MAD (65 atoms): 61 s on 16 vCPUs (AMD EPYC).", "a search for a fragment's poses among spectators with the learned potential PET-MAD (77 atoms): 201 s on 16 vCPUs (AMD EPYC).", "r²SCAN+rVV10 single point on a slab in our DFT code, with a search for lower electronic states, 2 runs (76 to 77 atoms): 66 to 151 s each on 16 vCPUs (AMD EPYC, Intel Xeon).", "optB88-vdW single point on a slab in our DFT code, with a search for lower electronic states, 2 runs (76 to 77 atoms): 19 to 67 s each on 16 vCPUs (AMD EPYC, Intel Xeon).", "RPBE single point on a slab in our DFT code, with a search for lower electronic states, 2 runs (76 to 77 atoms): 15 to 57 s each on 16 vCPUs (AMD EPYC, Intel Xeon).", "rev-vdW-DF2 force constants of an adsorbate by finite differences in our DFT code (77 atoms): 95 s on 16 vCPUs (Intel Xeon)."]}